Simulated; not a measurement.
{"formula": "Zr3PN6", "space_group": "Cmc2_1", "property": "band gap", "method": {"name": "HSE06, without phonons or spin–orbit coupling", "program": "dft", "known_error": "In our tests HSE06 closed several narrow gaps, of up to 0.3 eV, and an optical one of 0.75 eV. A zero can also be false where the real crystal has a lower symmetry."}, "notes": ["The calculation keeps the crystal's symmetry, so it could miss a gap that needs orbitals or charges to order, or atoms to pair."], "values": {"band_gap_eV": 0.0}, "structure": {"cell": {"a": 8.681, "b": 10.865, "c": 4.92}, "sites": [["Zr", "4a", 0, 0.1071, 0], ["Zr", "8b", 0.1873, 0.392, 0.048], ["P", "4a", 0, 0.3039, 0.5939], ["N", "4a", 0, 0.2897, 0.2663], ["N", "4a", 0, 0.4457, 0.7194], ["N", "8b", 0.1504, 0.2399, 0.7408], ["N", "8b", 0.1601, 0.0111, 0.2861]], "relaxed_in": "r²SCAN", "starting_structure": "a calculated one from the Alexandria database"}, "ground_state": {"method": "r²SCAN", "program": "dft", "energy_above_hull_meV_per_atom": 72, "band_gap_eV": 0.0, "magnetic_order": "none"}, "run_times": {"this_property": ["HSE06 single point with band energies (20 atoms, 64 k-points, bands at 7 k-points): 46 s on 16 vCPUs (AMD EPYC)."]}}